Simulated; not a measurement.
{"formula": "Na3Li3Mn2(CO3)2(PO4)2", "space_group": "P1", "property": "orbital make-up of the electronic states", "method": {"name": "r²SCAN+U (U = 1.7 eV on Mn), with Löwdin's projections of the states", "program": "our DFT code", "known_error": "In our tests on eleven compounds of Cr to Ni, VASP's U, which acts on other orbitals than our DFT code's, gave the d states 1 to 9 points more of the valence edge, in one made the lowest empty state another band's, and moved the d states' centre up by up to 0.4 eV and the anion's p down by up to 0.6 in the five where those were compared, while another choice of orbitals often changes a share by 10 to 60% of itself."}, "notes": ["Our DFT code projects the states on free atoms' orbitals, made orthogonal by Löwdin's method, and our own script averages over energy, so counts and shares are approximate.", "A shell's centre is the mean energy of the middle 80% of its filled states, over all its element's atoms, and its marks are the means around their 10% and 90% points. Its count includes its share of the bonds, so a formally empty shell has one too.", "What a shell has below the lowest energy that is counted, as in the 2s bands of N, O and F, is left out, so its count can be short.", "Energies are from the valence-band top, and states are counted down to −12 eV. A shell may have gaps between its marks, so its centre is a mean and needn't be a level. Weight in a distant band can pull a mark far out, and the centre too.", "The U lowers the filled states of the shell that it acts on and raises the empty ones, so these figures depend on its size.", "The shares of the highest filled and the lowest empty state are means over any states that are degenerate with them. Those within 0.3 eV can differ, since a flatter band nearby can outweigh that state.", "The remaining notes are on the crystal's structure and ground state.", "In our tests on oxides of divalent Mn or Ni, the gap in r²SCAN with a U was mostly too narrow, by up to 1.8 eV.", "r²SCAN+U can choose the wrong magnetic order, or give one to a crystal that really has none."], "caution": "Some of these results are doubtful; see the notes after them.", "values": {"filled_shells": {"Mn 3d": {"electrons_per_atom": 5.2, "centre_eV": -2.29, "lower_mark_eV": -5.0, "upper_mark_eV": -0.4}, "C 2p": {"electrons_per_atom": 1.4, "centre_eV": -6.88, "lower_mark_eV": -7.3, "upper_mark_eV": -6.1}, "P 3p": {"electrons_per_atom": 1.1, "centre_eV": -6.35, "lower_mark_eV": -7.1, "upper_mark_eV": -4.2}, "O 2p": {"electrons_per_atom": 5.0, "centre_eV": -4.09, "lower_mark_eV": -7.6, "upper_mark_eV": -1.8}}, "shares_within_0.3_eV_of_the_valence_band_top_percent": {"Mn 3d": 50, "O 2p": 46, "P 3p": 1, "the rest": 4}, "shares_within_0.3_eV_of_the_conduction_band_bottom_percent": {"Mn 3d": 4, "O 2p": 3, "C 2p": 2, "the rest": 92}, "shares_of_the_highest_filled_state_percent": {"Mn 3d": 49, "O 2p": 47, "the rest": 3}, "shares_of_the_lowest_empty_state_percent": {"Mn 3d": 2, "O 2p": 1, "the rest": 97}}, "structure": {"cell": {"a": 5.031, "b": 6.685, "c": 8.699, "alpha": 88.9, "beta": 86.42, "gamma": 89.24}, "sites": [["Na", "1a", 0, 0, 0], ["Na", "1a", 0.0018, 0.5094, 0.0073], ["Na", "1a", 0.5364, 0.507, 0.5041], ["Li", "1a", 0.0414, 0.2326, 0.3575], ["Li", "1a", 0.4696, 0.7683, 0.1497], ["Li", "1a", 0.5325, 0.0321, 0.5209], ["Mn", "1a", 0.0524, 0.7711, 0.6082], ["Mn", "1a", 0.4935, 0.2546, 0.8937], ["C", "1a", 0.5546, 0.2438, 0.2111], ["C", "1a", 0.947, 0.7712, 0.3047], ["P", "1a", 0.5496, 0.7584, 0.8455], ["P", "1a", 0.9981, 0.2593, 0.6576], ["O", "1a", 0.0577, 0.4516, 0.5619], ["O", "1a", 0.1001, 0.2648, 0.8202], ["O", "1a", 0.1287, 0.0886, 0.5606], ["O", "1a", 0.1993, 0.7625, 0.3187], ["O", "1a", 0.3047, 0.2476, 0.1891], ["O", "1a", 0.4416, 0.7651, 0.6843], ["O", "1a", 0.4505, 0.9365, 0.9458], ["O", "1a", 0.4613, 0.5708, 0.9406], ["O", "1a", 0.6425, 0.2355, 0.347], ["O", "1a", 0.6921, 0.2278, 0.6748], ["O", "1a", 0.7247, 0.2493, 0.0934], ["O", "1a", 0.7875, 0.7958, 0.426], ["O", "1a", 0.8571, 0.762, 0.8263], ["O", "1a", 0.8482, 0.7549, 0.1731]], "relaxed_in": "r²SCAN+U (U = 1.7 eV on Mn)", "starting_structure": "a calculated one from the Materials Project"}, "ground_state": {"method": "r²SCAN+U", "program": "our DFT code", "energy_above_hull_meV_per_atom": 30, "magnetic_order": "antiferromagnetic"}, "notes_on_the_results": {"notes": ["The rest of the states lies in shells that aren't named, such as most elements' outer s, or in no orbital, as between the atoms. At the conduction-band bottom it is so large that the named shells are a poor description. Most metals' empty p shells aren't projected on, so their neighbours' counts and shares take in part of that weight."]}, "run_times": {"this_property": ["Our DFT code, r²SCAN+U single point with density of states (52 atoms, 36 k-points, 7×7×7 k-mesh for the density of states, spin-polarised): 21 min on 16 vCPUs (Intel Xeon)."]}}